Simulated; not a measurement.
{"material": "Y₅Si₃ on α-Ga₂O₃(0001)", "family": "contacts to zinc oxide and gallium oxide", "design": {"semiconductor": "alpha-Ga2O3", "face": "(0001)", "contact": "Y5Si3"}, "name": "Y₅Si₃ on α-Ga₂O₃(0001)", "semiconductor": "alpha-Ga2O3", "semiconductor_face": "(0001)", "contact": "Y5Si3", "contact_structure": "Mn₅Si₃ type", "contact_space_group": "P6_3/mcm", "spin": "none, so any magnetic order is left out", "terminating_element": null, "segregated_element": null, "method": "Periodic cells of alternating semiconductor and contact, each with two interfaces and its own orientation of the contact, which takes the strain. The learned potential PET-MAD chose each cell's endings and arrangement. Our DFT code then relaxed all but the semiconductor's middle in r²SCAN (PAW, 480 eV). A barrier joins r²SCAN's Fermi level to the bulk's HSE06 band edges through the electrostatic potential in that middle, with spin–orbit coupling in the valence edge. It and the interface energy are means of the cell's two interfaces. The interface energy is against the bulk semiconductor and the strained contact, whose strain energy is the learned potential's, at the chemical potentials given, which are in the middle of any range that is left free, and against the pure element for any added atoms. That with no reservoir has each cell at the potentials that favour it least, of those that the two crystals allow. A relaxation has settled once its forces are under 0.12 eV/Å and the next step promises under 0.03 eV, or once they are under 0.35 eV/Å and two steps have gained under 0.03 eV.", "check_against_measurements": {"summary": "This method failed its comparison with measurements on such contacts. Against published electron barriers of 28 contacts on ZnO and β-Ga₂O₃, it was 0.57 eV off (root mean square), and 0.28 eV too low on average. The difference between two contacts was 0.75 eV off, which is worse than the 0.25 eV of predicting none, as it makes barriers vary with the metal far more than measured ones do. Compounds and interface energies are unchecked. That comparison came before the search was made to favour stoichiometric faces, and a rerun of most of its cases was still worse than predicting none. The calculated gaps of ZnO and β-Ga₂O₃ are only 2.50 and 4.19 eV, against a measured 3.35 (as quoted in Allen's thesis, University of Canterbury, 2008) and 4.88 (as quoted by Mock et al., Physical Review B 96, 245205, 2017), so hole barriers are probably too low. So these values are this method's, and aren't known to be a real contact's.", "properties": {}}, "notes": ["every interface is clean and at 0 K; the search lets the outer 3 to 4 Å of each crystal mix, which for a reactive metal can take up most or all of the contact, as that may be only 11 Å thick", "the search is short and can miss the lowest arrangement, and the barriers have no image lowering or band bending", "the k-mesh is shifted to leave out the zone's centre, so states at a band's very edge aren't sampled; a negative barrier means that the Fermi level lies in the band, and its size is rough", "VASP supplied the band edges' small steps from the k-mesh to the true extrema, and the spin–orbit shift", "in choosing the cells, any more or less O than a stoichiometric face has was priced at whichever end of the semiconductor's range of chemical potentials favours it least"], "caution": "Some of these results are doubtful; see the notes after them.", "electron_barrier_eV": -0.24, "hole_barrier_eV": 4.86, "hse06_band_gap_eV": 4.62, "interface_energy_J_per_m2": -4.58, "interface_energy_with_no_reservoir_J_per_m2": -2.33, "values_are": "means over the cells", "cells_without_a_result": 0, "barrier_standard_error_eV": 0.27, "barrier_standard_error_is": "from the difference between a cell's two interfaces", "chemical_potentials_against_the_elements_eV": {"Ga": -2.59, "O": -1.72, "Y": -0.65, "Si": -1.08}, "cells": [{"contact_face": "(0001)", "contact_strains_percent": [2.1, 2.1], "area_angstrom2": 64.5, "formula": "Ga61O100Si10Y22", "electron_barrier_eV": -0.24, "hole_barrier_eV": 4.86, "interface_energy_J_per_m2": -4.58, "rough_electron_barriers_at_the_semiconductors_upper_and_lower_faces_from_the_field_in_its_middle_eV": [0.03, -0.51], "k_mesh": [4, 4, 1], "largest_force_eV_per_angstrom": 0.322, "relaxation_settled": false, "thickest_mixed_layer_angstrom": 5.7, "contact_atoms": 32, "contact_atoms_over_3.6_angstrom_from_the_semiconductors": 5, "structure_from_the_learned_potential": {"lattice_angstrom": [[0.0, 8.633, 0.0], [-7.476, -4.317, 0.0], [-2.288, 2.621, 37.512]], "species": ["O", "Y", "Y", "Si", "Y", "Si", "Y", "Si", "Y", "O", "Ga", "O", "Ga", "Y", "O", "Y", "O", "O", "O", "Ga", "O", "Y", "O", "Ga", "Ga", "Ga", "Ga", "O", "O", "O", "O", "O", "O", "O", "O", "O", "Ga", "Ga", "Ga", "Ga", "Ga", "Ga", "O", "O", "O", "O", "O", "O", "O", "O", "O", "Ga", "Ga", "Ga", "Ga", "Ga", "Ga", "O", "O", "O", "O", "O", "O", "O", "O", "O", "Ga", "Ga", "Ga", "Ga", "Ga", "Ga", "O", "O", "O", "O", "O", "O", "O", "O", "O", "Ga", "Ga", "Ga", "Ga", "Ga", "Ga", "O", "O", "O", "O", "O", "O", "O", "O", "O", "Ga", "Ga", "Ga", "Ga", "Ga", "Ga", "O", "O", "O", "O", "O", "O", "O", "O", "O", "Ga", "Ga", "Ga", "Ga", "Ga", "Ga", "O", "O", "O", "O", "O", "O", "O", "O", "O", "Ga", "Ga", "Ga", "Ga", "Ga", "Ga", "O", "O", "O", "O", "O", "O", "O", "O", "O", "Ga", "Ga", "Ga", "Ga", "Ga", "Ga", "O", "O", "O", "O", "O", "O", "Ga", "O", "O", "O", "Ga", "Ga", "Ga", "Ga", "O", "O", "Y", "O", "O", "O", "Y", "Y", "Y", "O", "O", "O", "O", "Y", "Y", "Ga", "Y", "Y", "O", "Si", "Si", "Si", "Y", "Y", "Y", "Si", "Si", "Y", "Y", "Y", "Si", "Si"], "cartesian_positions_angstrom": [[-4.295, -0.128, -17.075], [-1.474, 3.679, -16.75], [-6.87, 4.382, -16.677], [-4.273, 3.574, -15.789], [-4.1, -1.873, -15.121], [-1.253, 6.3, -15.503], [-5.696, 1.012, -15.251], [-6.908, -1.822, -15.193], [-2.059, 1.065, -13.694], [-4.011, 0.053, -14.078], [-2.608, 4.293, -14.115], [-6.138, 1.803, -13.2], [-0.527, 6.578, -13.27], [-5.676, 4.396, -13.042], [-0.346, -0.187, -12.994], [-5.822, -0.065, -11.896], [-2.604, 1.642, -11.701], [-5.038, -2.235, -11.966], [-0.999, 5.667, -11.72], [-2.133, 0.375, -10.446], [-0.038, 3.097, -11.26], [-2.166, 3.785, -11.19], [-4.59, 3.821, -11.227], [-4.729, 5.617, -10.339], [-1.564, 6.77, -10.344], [-4.894, 2.784, -9.69], [-7.377, -1.533, -9.468], [-2.986, 5.556, -9.639], [-5.495, 1.058, -9.807], [-3.124, 2.827, -9.069], [-5.53, -1.662, -9.087], [-0.841, 1.237, -9.13], [-0.276, 6.908, -8.992], [-0.76, 4.305, -8.927], [-5.588, 4.436, -8.936], [-3.131, 0.146, -8.847], [-4.863, -0.005, -8.249], [0.064, 8.519, -8.098], [-2.483, 4.308, -8.09], [-7.522, 1.367, -7.588], [-2.478, 1.418, -7.606], [-5.047, -2.88, -7.398], [-6.442, -0.041, -6.917], [-6.678, 2.952, -6.737], [-1.761, 5.632, -6.79], [-4.273, 1.348, -6.822], [-3.997, 4.336, -6.767], [-1.727, 2.96, -6.737], [-6.772, -2.97, -6.784], [-4.175, -1.334, -6.796], [-1.455, -0.019, -6.733], [-0.02, 2.896, -5.874], [-2.465, -1.427, -5.902], [-4.991, 2.852, -5.884], [-4.966, 0.012, -5.352], [-7.49, -4.324, -5.274], [-2.502, 4.318, -5.274], [-3.231, -0.108, -4.548], [-0.758, 1.571, -4.487], [-3.483, 2.866, -4.523], [-5.726, 4.199, -4.536], [-3.256, 5.884, -4.515], [-5.957, -1.43, -4.562], [-0.746, 4.215, -4.543], [-5.751, 1.549, -4.523], [-0.975, 7.173, -4.501], [-2.492, 1.439, -3.657], [-4.984, -2.878, -3.657], [0.0, 5.755, -3.657], [0.0, 2.878, -3.064], [-2.492, -1.439, -3.064], [-4.984, 2.878, -3.064], [-6.72, 0.128, -2.24], [-1.736, 2.75, -2.24], [-6.498, -2.878, -2.24], [-1.736, 0.128, -2.24], [-4.228, -1.567, -2.24], [-1.513, 5.755, -2.24], [-4.228, 4.445, -2.24], [-6.72, 2.75, -2.24], [-4.005, 1.439, -2.24], [-4.984, 0.0, -1.417], [-7.476, -4.316, -1.417], [-2.492, 4.316, -1.417], [-2.492, 1.439, -0.823], [-4.984, 5.755, -0.823], [-7.476, 1.439, -0.823], [-0.757, 1.311, 0.0], [-5.741, -1.311, 0.0], [-0.979, 4.316, 0.0], [-3.249, 5.627, 0.0], [-0.757, 7.322, 0.0], [-3.471, 0.0, 0.0], [-5.741, 1.311, 0.0], [-3.249, 3.006, 0.0], [-5.963, 4.316, 0.0], [0.0, 2.878, 0.823], [-2.492, -1.439, 0.823], [-4.984, 2.878, 0.823], [-4.984, 0.0, 1.417], [-7.476, -4.316, 1.417], [-2.492, 4.316, 1.417], [-4.228, 1.567, 2.24], [-6.72, -0.128, 2.24], [-4.005, -1.439, 2.24], [-6.72, -2.75, 2.24], [-1.736, -0.128, 2.24], [-6.498, 2.878, 2.24], [-1.736, 5.884, 2.24], [-4.228, 4.188, 2.24], [-1.513, 2.878, 2.24], [-2.492, 1.439, 3.064], [-4.984, -2.878, 3.064], [0.0, 5.755, 3.064], [0.0, 2.878, 3.657], [-2.492, -1.439, 3.657], [-4.984, 2.878, 3.657], [-5.735, -1.586, 4.549], [-3.249, 0.102, 4.538], [-5.954, 1.429, 4.535], [-0.77, 7.052, 4.552], [-5.751, 4.426, 4.535], [-1.007, 1.482, 4.479], [-3.282, 2.76, 4.548], [-0.736, 4.439, 4.514], [-3.46, 5.759, 4.574], [-4.98, -0.009, 5.307], [-7.513, -4.27, 5.225], [-2.466, 4.3, 5.304], [-2.562, 1.5, 5.924], [-5.026, -2.928, 5.935], [0.07, 5.68, 5.891], [-1.501, 0.06, 6.614], [-4.267, 1.253, 6.805], [-1.717, 5.529, 6.748], [-1.785, 3.005, 6.8], [-4.09, 4.336, 6.911], [-6.742, -2.995, 6.786], [-6.754, 2.911, 6.886], [-6.542, -0.113, 6.867], [-4.192, -1.392, 6.871], [-2.384, 7.182, 7.091], [-5.046, 2.81, 7.735], [-0.089, 2.826, 7.827], [-7.49, -4.267, 8.062], [-2.578, 4.249, 8.167], [-5.026, -0.172, 8.161], [-1.297, 7.222, 8.692], [-0.893, 1.464, 8.903], [-5.8, 1.368, 9.059], [-3.696, 3.072, 9.079], [-0.93, 4.197, 9.142], [-3.622, 0.108, 9.399], [-0.136, 5.887, 9.254], [-5.888, -1.532, 9.278], [-6.149, 4.023, 9.367], [-3.277, 5.769, 9.874], [-5.24, 5.44, 10.196], [-3.886, 1.766, 10.295], [-2.464, -1.131, 10.218], [-1.034, 0.912, 10.666], [-0.31, 5.917, 11.108], [-2.341, 2.098, 11.458], [-6.389, -0.355, 11.198], [-5.002, 1.402, 11.753], [-4.635, 4.548, 11.901], [-6.923, -2.805, 11.523], [-6.544, 3.169, 12.212], [-2.239, 4.572, 11.748], [-3.287, 0.189, 12.82], [-2.564, 6.332, 13.284], [-5.167, -0.99, 13.0], [-0.37, 3.968, 12.878], [-1.025, -0.145, 13.228], [-0.555, 1.897, 13.564], [-4.496, 5.704, 13.844], [-3.067, 2.91, 14.639], [-1.329, 7.174, 14.949], [-6.371, 0.15, 14.581], [-6.734, 2.323, 14.337], [-3.653, 0.71, 15.76], [-2.564, 4.673, 16.419], [-6.531, -2.814, 15.949], [-5.437, 3.198, 16.136], [-4.167, -1.712, 17.498], [-1.518, 2.083, 17.33], [-5.723, 0.602, 17.23], [-2.036, -0.191, 19.294], [-4.709, 1.551, 19.622], [-0.704, 5.726, 19.083], [-6.549, 4.565, 19.271], [-3.463, 4.13, 18.651], [-6.432, -1.104, 19.583]]}, "structure_relaxed_in_r2scan": {"lattice_angstrom": [[0.0, 8.633, 0.0], [-7.476, -4.317, 0.0], [-2.097, 2.664, 37.34]], "species": ["O", "Y", "Y", "Si", "Y", "Si", "Y", "Si", "Y", "O", "Ga", "O", "Ga", "Y", "O", "Y", "O", "O", "O", "Ga", "O", "Y", "O", "Ga", "Ga", "Ga", "Ga", "O", "O", "O", "O", "O", "O", "O", "O", "O", "Ga", "Ga", "Ga", "Ga", "Ga", "Ga", "O", "O", "O", "O", "O", "O", "O", "O", "O", "Ga", "Ga", "Ga", "Ga", "Ga", "Ga", "O", "O", "O", "O", "O", "O", "O", "O", "O", "Ga", "Ga", "Ga", "Ga", "Ga", "Ga", "O", "O", "O", "O", "O", "O", "O", "O", "O", "Ga", "Ga", "Ga", "Ga", "Ga", "Ga", "O", "O", "O", "O", "O", "O", "O", "O", "O", "Ga", "Ga", "Ga", "Ga", "Ga", "Ga", "O", "O", "O", "O", "O", "O", "O", "O", "O", "Ga", "Ga", "Ga", "Ga", "Ga", "Ga", "O", "O", "O", "O", "O", "O", "O", "O", "O", "Ga", "Ga", "Ga", "Ga", "Ga", "Ga", "O", "O", "O", "O", "O", "O", "O", "O", "O", "Ga", "Ga", "Ga", "Ga", "Ga", "Ga", "O", "O", "O", "O", "O", "O", "Ga", "O", "O", "O", "Ga", "Ga", "Ga", "Ga", "O", "O", "Y", "O", "O", "O", "Y", "Y", "Y", "O", "O", "O", "O", "Y", "Y", "Ga", "Y", "Y", "O", "Si", "Si", "Si", "Y", "Y", "Y", "Si", "Si", "Y", "Y", "Y", "Si", "Si"], "cartesian_positions_angstrom": [[-4.385, -0.26, -16.989], [-1.603, 3.747, -16.702], [-7.002, 4.355, -16.648], [-4.382, 3.506, -15.736], [-4.248, -1.867, -15.24], [-1.382, 6.407, -15.447], [-5.862, 1.004, -15.2], [-7.066, -1.871, -15.071], [-2.153, 0.934, -13.753], [-4.202, -0.018, -13.93], [-2.714, 4.321, -14.127], [-6.27, 1.763, -13.128], [-0.646, 6.599, -13.231], [-5.773, 4.356, -13.042], [-0.446, -0.18, -12.83], [-5.742, -0.167, -12.068], [-2.648, 1.581, -11.721], [-5.097, -2.329, -11.912], [-1.217, 5.695, -11.705], [-2.136, 0.392, -10.436], [-0.061, 3.165, -11.271], [-2.221, 3.753, -11.3], [-4.631, 3.759, -11.188], [-4.776, 5.534, -10.306], [-1.687, 6.761, -10.297], [-4.908, 2.727, -9.667], [-7.368, -1.492, -9.507], [-3.046, 5.538, -9.557], [-5.559, 1.029, -9.713], [-3.142, 2.814, -9.028], [-5.554, -1.706, -9.015], [-0.828, 1.254, -9.122], [-0.367, 6.927, -8.97], [-0.755, 4.298, -8.845], [-5.627, 4.388, -8.895], [-3.138, 0.147, -8.836], [-4.867, -0.031, -8.253], [0.045, 8.516, -8.097], [-2.491, 4.313, -8.092], [-7.522, 1.353, -7.613], [-2.484, 1.434, -7.624], [-5.06, -2.89, -7.408], [-6.451, -0.027, -6.842], [-6.689, 2.943, -6.718], [-1.761, 5.626, -6.752], [-4.249, 1.336, -6.777], [-3.994, 4.339, -6.74], [-1.752, 2.954, -6.698], [-6.767, -2.999, -6.726], [-4.198, -1.346, -6.76], [-1.466, -0.009, -6.719], [-0.018, 2.894, -5.884], [-2.475, -1.426, -5.915], [-4.987, 2.856, -5.885], [-4.976, 0.012, -5.355], [-7.497, -4.321, -5.282], [-2.499, 4.32, -5.282], [-3.248, -0.121, -4.513], [-0.751, 1.574, -4.463], [-3.481, 2.88, -4.488], [-5.744, 4.194, -4.501], [-3.252, 5.886, -4.488], [-5.96, -1.43, -4.522], [-0.749, 4.198, -4.511], [-5.742, 1.551, -4.488], [-0.984, 7.182, -4.482], [-2.492, 1.439, -3.657], [-4.984, -2.878, -3.657], [0.0, 5.755, -3.657], [0.0, 2.878, -3.064], [-2.492, -1.439, -3.064], [-4.984, 2.878, -3.064], [-6.72, 0.128, -2.24], [-1.736, 2.75, -2.24], [-6.498, -2.878, -2.24], [-1.736, 0.128, -2.24], [-4.228, -1.567, -2.24], [-1.513, 5.755, -2.24], [-4.228, 4.445, -2.24], [-6.72, 2.75, -2.24], [-4.005, 1.439, -2.24], [-4.984, 0.0, -1.417], [-7.476, -4.316, -1.417], [-2.492, 4.316, -1.417], [-2.492, 1.439, -0.823], [-4.984, 5.755, -0.823], [-7.476, 1.439, -0.823], [-0.757, 1.311, 0.0], [-5.741, -1.311, 0.0], [-0.979, 4.316, 0.0], [-3.249, 5.627, 0.0], [-0.757, 7.322, 0.0], [-3.471, 0.0, 0.0], [-5.741, 1.311, 0.0], [-3.249, 3.006, 0.0], [-5.963, 4.316, 0.0], [0.0, 2.878, 0.823], [-2.492, -1.439, 0.823], [-4.984, 2.878, 0.823], [-4.984, 0.0, 1.417], [-7.476, -4.316, 1.417], [-2.492, 4.316, 1.417], [-4.228, 1.567, 2.24], [-6.72, -0.128, 2.24], [-4.005, -1.439, 2.24], [-6.72, -2.75, 2.24], [-1.736, -0.128, 2.24], [-6.498, 2.878, 2.24], [-1.736, 5.884, 2.24], [-4.228, 4.188, 2.24], [-1.513, 2.878, 2.24], [-2.492, 1.439, 3.064], [-4.984, -2.878, 3.064], [0.0, 5.755, 3.064], [0.0, 2.878, 3.657], [-2.492, -1.439, 3.657], [-4.984, 2.878, 3.657], [-5.722, -1.574, 4.491], [-3.263, 0.126, 4.468], [-5.964, 1.421, 4.477], [-0.757, 7.051, 4.47], [-5.752, 4.446, 4.473], [-0.991, 1.451, 4.457], [-3.259, 2.752, 4.496], [-0.758, 4.45, 4.484], [-3.466, 5.746, 4.504], [-4.977, 0.002, 5.287], [-7.497, -4.31, 5.241], [-2.49, 4.301, 5.32], [-2.521, 1.496, 5.929], [-5.011, -2.903, 5.916], [0.043, 5.699, 5.883], [-1.532, 0.025, 6.628], [-4.266, 1.292, 6.7], [-1.725, 5.594, 6.721], [-1.727, 3.014, 6.763], [-4.048, 4.31, 6.758], [-6.741, -2.98, 6.707], [-6.724, 2.978, 6.712], [-6.537, -0.085, 6.764], [-4.172, -1.362, 6.788], [-2.418, 7.198, 7.371], [-5.036, 2.856, 7.721], [-0.018, 2.84, 7.844], [-7.488, -4.277, 7.987], [-2.551, 4.303, 8.119], [-4.993, -0.096, 8.068], [-1.152, 7.258, 8.791], [-0.756, 1.455, 8.951], [-5.8, 1.418, 8.881], [-3.563, 2.982, 8.953], [-0.884, 4.192, 9.088], [-3.43, 0.056, 9.186], [-0.088, 5.857, 9.289], [-5.834, -1.451, 9.145], [-5.936, 4.086, 9.042], [-3.268, 5.733, 9.289], [-5.036, 5.374, 10.021], [-3.465, 1.679, 10.152], [-2.744, -1.277, 10.427], [-0.639, 0.697, 10.661], [-0.079, 5.779, 11.134], [-2.08, 1.984, 11.42], [-6.113, -0.426, 11.206], [-4.791, 1.462, 11.483], [-4.28, 4.396, 11.582], [-6.333, -2.707, 11.518], [-6.259, 2.997, 12.143], [-1.975, 4.428, 11.661], [-3.42, 0.757, 13.12], [-2.313, 5.689, 13.393], [-4.988, -0.743, 13.128], [-0.2, 3.739, 12.78], [-1.514, -0.181, 13.435], [-0.414, 1.663, 13.373], [-4.436, 5.752, 13.395], [-2.796, 2.932, 14.78], [-1.33, 6.964, 14.887], [-6.488, -0.015, 14.628], [-6.743, 2.169, 14.18], [-3.827, 0.786, 16.128], [-2.646, 4.723, 16.412], [-6.404, -2.85, 15.699], [-5.394, 3.19, 15.924], [-4.24, -1.782, 17.366], [-1.245, 2.233, 17.267], [-6.064, 0.535, 17.269], [-1.902, -0.176, 19.157], [-4.529, 1.446, 19.324], [-0.682, 5.766, 19.052], [-6.421, 4.442, 19.199], [-3.424, 4.14, 18.597], [-6.384, -1.129, 19.455]]}}], "notes_on_the_results": {"notes": ["in cell 1 one or more of the contact's atoms have at least four O neighbours, as in their oxide, which the mixed layer's thickness can miss; the barrier is that of this reacted interface", "in cell 1 the two interfaces together hold much more O than the semiconductor's formula gives, as the search could add and remove atoms; a real contact with less O to draw on could have another barrier", "the relaxation of cell 1 stopped before it had settled, so those values aren't a fully relaxed interface's", "at electron barriers under 0.27 eV the Fermi level is inside r²SCAN's own conduction band, whose electrons may hold the barrier up", "in its cell the two crystals have mixed, so the interface isn't abrupt: the barrier there is that of the mixed layer found, and not of the contact's own crystal and face, and the interface energy includes the heat of that reaction, as far as this thin cell and short search let it go", "the search could add or remove atoms at the chemical potentials given, as if from a reservoir, and the interface energy includes what that gained; had the two crystals been their only source, with pure elements left over, the same cells would give −2.33 J/m², or less if those elements reacted in turn"]}, "run_times": ["structure search with the learned potential PET-MAD (193 atoms): 1,324 s on 16 vCPUs (AMD EPYC).", "r²SCAN relaxation in our DFT code (193 atoms): 1,091 s on 16 vCPUs (Intel Xeon).", "r²SCAN single point in our DFT code (193 atoms): 1,593 s on 16 vCPUs (Intel Xeon)."]}